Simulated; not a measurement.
{"series": "The residual resistivity of amorphous Ru–Mo–N with Ru:Mo about 4:1", "what_changes": "the share of N", "about": "These values are gathered from the members' own records, and the series may have further members that aren't given here. A pair of members is compared in the methods that have both. The methods disagree on it if two put it in opposite orders, each by more than any stated margin, and it's otherwise too close to tell if one is within that margin. Signs are counted likewise. A percentage is null where the mean size is within the margin. Agreement between methods doesn't show that they're right.", "quantities": [{"quantity": "the residual resistivity, in µΩ·cm", "methods_and_checks": ["The Kubo–Greenwood formula on plane-wave DFT in VASP, with our own extrapolation from an added scattering rate η to none, in three glasses of about 140 atoms that a learned potential quenched, with their atoms at rest after relaxations by a learned potential and then PBEsol. The cells' scatter leaves a value unsure by several per cent or more, in all the methods alike, so close members' order is unsure. We haven't tested the size of the glass's cell, or the speed of its quench. This method missed its lab check on glasses. r²SCAN (or PBEsol, for one with moments) was off by a factor of 1.5 on average, where our limit for passing is 1.35, against the measured resistivities of 14 amorphous alloys of transition metals with Si, Al or N. It was too low for 12 of them, and sevenfold too low for the richest in Si. It also put two of Ti with Si in the wrong order, among three pairs that differ only in composition. All were of two elements, only one had N, and none had Cu, Ru, Rh, Ir, B, C, O or two transition metals."], "members": [{"member": "10.0 at.% N", "r²SCAN": 114.0, "PBEsol": 110.0, "LDA": 109.0}, {"member": "25.0 at.% N", "r²SCAN": 136.0, "PBEsol": 132.0, "LDA": 131.0}, {"member": "40.0 at.% N", "note": "Up to 2 of a cell's light atoms ended within 1.6 Å of another, and so are bonded to each other. A relaxation stopped early, with forces of up to 0.09 eV/Å and pressures of up to 0.1 GPa.", "r²SCAN": 191.0, "PBEsol": 182.0, "LDA": 182.0}], "agreement": {"margin": 10.0, "all methods": {"on_each_member's_sign": {"agree": 3, "disagree": 0}, "on_each_pair's_order": {"agree": 3, "disagree": 0}}, "PBEsol against r²SCAN": {"on_each_member's_sign": {"agree": 3, "disagree": 0}, "on_each_pair's_order": {"agree": 3, "disagree": 0}, "mean_difference": -5.67, "mean_absolute_difference_as_percent_of_the_mean_size": 3.9, "mean_absolute_difference_in_changes_between_members_as_percent_of_their_mean_size": 6.5}, "LDA against r²SCAN": {"on_each_member's_sign": {"agree": 3, "disagree": 0}, "on_each_pair's_order": {"agree": 3, "disagree": 0}, "mean_difference": -6.33, "mean_absolute_difference_as_percent_of_the_mean_size": 4.3, "mean_absolute_difference_in_changes_between_members_as_percent_of_their_mean_size": 5.2}}}]}